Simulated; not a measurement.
{"formula": "Sc2Pd2Ag", "space_group": "P4/mbm", "property": "relaxed structure and formation energy", "method": {"name": "r²SCAN", "program": "dft", "known_error": "On alloys and other crystals with few anions or none in our tests, it missed measured formation enthalpies by 0.05 eV per atom and volumes by 1.5% on average. Its competing phases and elements may have used any of our builds. Put on one zero, their energies agreed within 0.13 meV per atom in nine of ten, but about one magnetic run in fifty ended in another state."}, "notes": ["A learned potential took the relaxation's first steps, and DFT finished it. No distortion of lower symmetry was looked for, except any that an order of spins or orbitals brings, so the crystal may be unstable against one.", "The hull is built from a list of measured and predicted phases of these elements, in the same method. Most of those were relaxed by a learned potential and then loosely by DFT, which in a few left the potential's cell as it was.", "In our tests the cohesive energies of 22 transition metals missed by 0.4 eV per atom on average, and a compound carries its elements' errors in proportion.", "The states at the Fermi level are averaged over about 0.1 eV.", "The formation energy is relative to hcp Sc (ferromagnetic in r²SCAN, unlike the real metal; the moments lower that metal by about 40 meV per Sc atom), fcc Pd (ferromagnetic in r²SCAN, unlike the real metal; the moments lower that metal by about 10 meV per Pd atom) and fcc Ag.", "Our list of phases has no other structure of this formula, so none was compared."], "structure": {"cell": {"a": 7.425, "c": 3.34}, "sites": [["Sc", "4g", 0.1673, 0.6673, 0], ["Pd", "4h", 0.3673, 0.8673, 0.5], ["Ag", "2b", 0, 0, 0.5]], "relaxed_in": "r²SCAN", "before_relaxation": {"source": "a calculated one from the Alexandria database", "space_group": "P4/mbm", "cell": {"a": 7.527, "c": 3.314}, "sites": [["Sc", "4g", 0.1671, 0.6671, 0], ["Pd", "4h", 0.3676, 0.8676, 0.5], ["Ag", "2b", 0, 0, 0.5]]}}, "values": {"formation_energy_eV_per_atom": -0.702, "energy_above_hull_meV_per_atom": 29, "cohesive_energy_eV_per_atom": 4.53, "band_gap_eV": 0.0, "states_at_fermi_level_per_eV_per_atom": 0.71, "unenhanced_sommerfeld_coefficient_mJ_per_K2_per_mol_of_atoms": 1.69, "density_g_per_cm3": 7.41, "volume_Å3_per_atom": 18.41, "magnetic_order": "none", "dimensions_of_bonding": 3, "is_polar": false, "nearest_neighbours_Å": {"Sc–Pd": 2.68, "Pd–Ag": 2.9}, "neighbours": {"Sc": "6 Pd (2 at 2.68 and 4 at 2.80 Å), 4 Ag at 3.23 Å and 3 Sc (2 at 3.34 and 1 at 3.51 Å)", "Pd": "6 Sc (2 at 2.68 and 4 at 2.80 Å), 1 Pd at 2.79 Å and 2 Ag at 2.90 Å", "Ag": "4 Pd at 2.90 Å, 8 Sc at 3.23 Å and 2 Ag at 3.34 Å"}, "lowest_mixture_of_other_formulas": [{"formula": "ScPd", "space_group": "Pm-3m", "share_of_atoms": 0.4, "formation_energy_eV_per_atom": -0.908, "structure_is_from": "the Materials Project"}, {"formula": "Sc3Pd4", "space_group": "R-3", "share_of_atoms": 0.35, "formation_energy_eV_per_atom": -0.918, "structure_is_by_analogy": true}, {"formula": "ScAg4", "space_group": "I4/m", "share_of_atoms": 0.25, "formation_energy_eV_per_atom": -0.187, "structure_is_from": "the Materials Project"}], "energy_above_that_mixture_meV_per_atom": 29}, "notes_on_the_results": {"notes": ["No lower state came from starting with parallel or opposed spins."]}, "run_times": {"relaxation_and_ground_state": ["The learned potential PET-MAD, first guess at the structure, which DFT may not use (10 atoms): 11 s on 4 vCPUs (AMD EPYC).", "r²SCAN single point, 8 runs (10 atoms): from 8 s (192 k-points, light settings) to 39 s (500 k-points) on 4 vCPUs, summing to 2.5 min.", "r²SCAN single point, 3 runs (20 atoms, 96 k-points, spin-polarised, light settings): 8 to 12 s each on 16 vCPUs (AMD EPYC), summing to 31 s.", "r²SCAN relaxation, 2 runs (10 atoms, 5 steps): 12 s (275 k-points) and 14 s (500 k-points) on 16 vCPUs (AMD EPYC).", "r²SCAN single point with band energies (10 atoms, 252 k-points, bands at 140 k-points): 11 s on 16 vCPUs (AMD EPYC).", "Together these used 29 vCPU-minutes."]}}